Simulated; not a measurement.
{"title": "N₂H₄(g) → N₂H₃* + H*, at an adatom and the nearest rest atom (bare Al and bare Al) on AlN(0001)-2×2 with Al adatoms", "sort": "dissociative adsorption", "process": "epitaxy on AlN from the vapour, or its doping, pretreatment or contamination", "equation": "N₂H₄(g) → N₂H₃* + H*", "surface": "AlN(0001)-2×2 with Al adatoms: the face that ends in Al, with one adatom over a second-layer atom (the T4 site) and one rest atom in each 2×2 unit. It is clean. The site is an adatom and the nearest rest atom (Al and Al), which are bare. In the equation, * marks a group on the surface.", "molecules": ["hydrazine"], "series": [{"series": "dissociative adsorption, as the reaction changes (crystal: AlN; face: (0001)-2×2 with metal adatoms; cover of the other sites: none; at an adatom and the nearest rest atom (bare Al and bare Al))", "what_changes": "the reaction", "here": "N₂H₄(g) → N₂H₃* + H*"}, {"series": "dissociative adsorption, as the crystal changes (reaction: N₂H₄(g) → N₂H₃* + H*; face: (0001)-2×2 with metal adatoms; cover of the other sites: none; site: an adatom and the nearest rest atom)", "what_changes": "the crystal", "here": "AlN, at an adatom and the nearest rest atom (bare Al and bare Al)"}, {"series": "dissociative adsorption, as the face changes (reaction: N₂H₄(g) → N₂H₃* + H*; crystal: AlN; cover of the other sites: none)", "what_changes": "the face", "here": "(0001)-2×2 with metal adatoms, at an adatom and the nearest rest atom (bare Al and bare Al)"}], "method": {"slab": "The slab has 8 atomic layers, and was built at the bulk's r²SCAN+rVV10 lattice constants. Its lowest two layers are held, as is the underside's ending of H on three dangling bonds in four and BF₃ on the fourth. The top's reconstruction and cover were chosen, and weren't tested against others. For this record DFT relaxed all but the 45 held atoms of the slab's 120 (Al₅₁B₃N₄₈H₉F₉), in a periodic cell of 10.75 by 10.75 Å at 120° (1.00 nm²) that is 27.5 Å high.", "dft": "Plane-wave PAW DFT in our DFT code, with a cutoff of 570 eV (around which the plane waves fade out), a 2×2 mesh of k-points shifted from Γ by 0.5 and 0.5 of a step, Gaussian smearing of 0.02 eV and a dipole correction. Each gas is one molecule in a box, at the same cutoff. Structures were converged on r²SCAN+rVV10's own forces, to 0.03 eV/Å unless a doubt says otherwise, by our optimiser, in which a learned potential only chooses the next point. Each energy is then a single point with a search for lower electronic states, magnetic ones included. The values in HSE06-D3(BJ), rev-vdW-DF2, RPBE and ωB97M-V are such single points on r²SCAN+rVV10's structures, and not those methods' own minima or saddles. RPBE has no dispersion term, so can put a state that dispersion binds, as it does a large adsorbed molecule, far too high.", "search": "Paths were searched with the potential PET-MAD (PET-MAD-S 1.6, learned from r²SCAN without spin), with D3(BJ) added. From 2 choices of reacting atoms it relaxed 112 poses with the bonds half made, tried to climb from 16 of them to saddles, and drove the bonds from 10 other starts, and found 25 paths, repeats included. The choices were of these sorts: N₂H₃ goes to the Al adatom and H to the Al rest atom; N₂H₃ goes to the Al rest atom and H to the Al adatom. 4 of the lowest paths were then tried in DFT. The record gives one that runs downhill from the gas if there is one, and otherwise the lowest, preferring those without side reactions. Each saddle has a negative curvature in DFT, and was followed down on both sides. A lower path, or another reaction altogether, may exist. Any barrier between the gas and the path's start wasn't searched for in DFT.", "zero_point_terms": "They are harmonic, from the vibrations of 14 atoms at and around the reacting bonds, with all the others held. Each is for r²SCAN+rVV10's own states, and needn't suit a method whose value is between others.", "warnings": "The optimiser's points go through the program's interface for dynamics, which can warn of a trajectory's energy whenever the search jumps to an unrelated structure. A real change of electronic state at a given structure shows against its single point, and is then listed as a doubt."}, "known_errors": ["This sort of step missed our check against measurements. Against 3 measured activation energies of hydrides' and HCl's sticking on Si(001) and Ge(001), with zero-point terms added and the lowest of our mechanisms for each, r²SCAN+rVV10 was off by 0.33 eV on average (98% of their mean size), and too low in each. On the same structures the error was 0.26 eV (77%) in HSE06-D3(BJ), 0.21 eV (62%) in rev-vdW-DF2, 0.19 eV (57%) in RPBE. An apparent activation energy of sticking is only a rough measure of the saddle's energy from the gas.", "In 94 random steps of this kind, a second search with two to four times the tries found a path more than 0.1 eV lower, or one with no barrier, in 6, where barriers averaged 1.0 eV. Six slower ones hadn't ended, and neither search can find a mechanism that wasn't among its routes.", "On our structures, mostly of non-metals, VASP's single points repeated 133 of r²SCAN+rVV10's barriers to 0.008 eV on average (1% of their mean size), and 159 reaction energies to 0.012 eV (1%). A finer k-mesh moved such values by under 0.01 eV on average (under 1%), and by 0.17 eV at most.", "Energies are electronic ones, extrapolated to no smearing, with no zero-point, thermal or entropy terms and no spin–orbit coupling. They hold for this slab and coverage, and the slab's size wasn't varied for this case."], "reacting_bonds": {"site_and_mechanism": "N₂H₃ goes to the Al rest atom and H to the Al adatom", "bonds_to_form": ["N122–Al3", "H123–Al119"], "bonds_to_break": ["N122–H123"]}, "outcome": "One saddle was found on the path.", "values": [{"quantity": "barrier", "definition": "The energy of the saddle less that of the path's start.", "eV": {"r²SCAN+rVV10": 0.71, "HSE06-D3(BJ)": 0.85, "rev-vdW-DF2": 0.63, "RPBE": 0.72, "ωB97M-V": 0.94}, "agreement": "The slab's 4 methods with dispersion span 0.31 eV, or 44% of r²SCAN+rVV10's value.", "zero_point_term_to_add_eV": {"r²SCAN+rVV10": -0.22}}, {"quantity": "saddle's energy from the gas", "definition": "The energy of the saddle less that of the reactants apart. It's negative where the saddle lies below the gas's level.", "eV": {"r²SCAN+rVV10": -1.37, "HSE06-D3(BJ)": -1.32, "rev-vdW-DF2": -1.27, "RPBE": -0.51, "ωB97M-V": -1.13}, "agreement": "The slab's 4 methods with dispersion agree on the sign, and span 0.24 eV, or 18% of r²SCAN+rVV10's value. RPBE, without dispersion, has the same sign as r²SCAN+rVV10.", "zero_point_term_to_add_eV": {"r²SCAN+rVV10": -0.14}}, {"quantity": "reverse barrier", "definition": "The energy of the saddle less that of the path's end.", "eV": {"r²SCAN+rVV10": 1.21, "HSE06-D3(BJ)": 1.22, "rev-vdW-DF2": 1.14, "RPBE": 1.12, "ωB97M-V": 1.55}, "agreement": "The slab's 4 methods with dispersion span 0.41 eV, or 34% of r²SCAN+rVV10's value.", "zero_point_term_to_add_eV": {"r²SCAN+rVV10": -0.12}}, {"quantity": "adsorption energy", "definition": "The energy of the path's start less that of the reactants apart. It's negative where the gas binds, before it reacts. Only places near the reacting sites were searched.", "eV": {"r²SCAN+rVV10": -2.08, "HSE06-D3(BJ)": -2.17, "rev-vdW-DF2": -1.9, "RPBE": -1.23, "ωB97M-V": -2.07}, "agreement": "The slab's 4 methods with dispersion agree on the sign, and span 0.27 eV, or 13% of r²SCAN+rVV10's value. RPBE, without dispersion, has the same sign as r²SCAN+rVV10.", "zero_point_term_to_add_eV": {"r²SCAN+rVV10": 0.08}}, {"quantity": "reaction energy", "definition": "The energy of the path's end less that of the reactants apart. It's negative where the step releases energy. The product is the minimum in which this path ends, and may not be the lowest.", "eV": {"r²SCAN+rVV10": -2.58, "HSE06-D3(BJ)": -2.54, "rev-vdW-DF2": -2.41, "RPBE": -1.64, "ωB97M-V": -2.68}, "agreement": "The slab's 4 methods with dispersion agree on the sign, and span 0.27 eV, or 10% of r²SCAN+rVV10's value. RPBE, without dispersion, has the same sign as r²SCAN+rVV10.", "zero_point_term_to_add_eV": {"r²SCAN+rVV10": -0.02}}], "rate_constants": {"about": "log₁₀ of rates in s⁻¹ over one saddle at one site, by harmonic transition-state theory. Each takes its method's energies, and r²SCAN+rVV10's quantum vibrations of the atoms that the zero-point terms cover, with those under 50 cm⁻¹ raised to that. The spread is that of the methods with dispersion. It isn't the whole error, since tunnelling, other paths, anharmonic motion and the other atoms' entropy are left out. None is given where a barrier is too low for the theory, or from a molecule that the method binds by under 3kT. They haven't been checked against measurements, and aren't rates of growth or etching.", "tables": [{"of": "From the path's start over the saddle. The molecule can desorb instead, so this doesn't rank gases by how readily they react.", "rates": [{"celsius": 1100, "log10_per_second": {"r²SCAN+rVV10": 11.4, "HSE06-D3(BJ)": 10.9, "rev-vdW-DF2": 11.7, "RPBE": 11.4, "ωB97M-V": 10.6}, "spread_in_decades": 1.1}, {"celsius": 1350, "log10_per_second": {"r²SCAN+rVV10": 11.8, "HSE06-D3(BJ)": 11.4, "rev-vdW-DF2": 12.0, "RPBE": 11.7, "ωB97M-V": 11.1}, "spread_in_decades": 0.9}, {"celsius": 1600, "log10_per_second": {"r²SCAN+rVV10": 12.0, "HSE06-D3(BJ)": 11.7, "rev-vdW-DF2": 12.2, "RPBE": 12.0, "ωB97M-V": 11.4}, "spread_in_decades": 0.8}]}, {"of": "Backwards from the path's end over the saddle.", "rates": [{"celsius": 1100, "log10_per_second": {"r²SCAN+rVV10": 9.6, "HSE06-D3(BJ)": 9.6, "rev-vdW-DF2": 9.9, "RPBE": 9.9, "ωB97M-V": 8.4}, "spread_in_decades": 1.5}, {"celsius": 1350, "log10_per_second": {"r²SCAN+rVV10": 10.3, "HSE06-D3(BJ)": 10.2, "rev-vdW-DF2": 10.5, "RPBE": 10.5, "ωB97M-V": 9.2}, "spread_in_decades": 1.3}, {"celsius": 1600, "log10_per_second": {"r²SCAN+rVV10": 10.7, "HSE06-D3(BJ)": 10.7, "rev-vdW-DF2": 10.9, "RPBE": 11.0, "ωB97M-V": 9.8}, "spread_in_decades": 1.1}]}]}, "states": {"about": "All of these are r²SCAN+rVV10's, unless a key names another method. An atom's number is its place in the cell, and a bonded neighbour is any atom within about 1.3 times the sum of the covalent radii, which at a saddle can be a mere contact. Energies count from the surface before the step, with any arriving gas far away. An imaginary wavenumber is from DFT's curvature along a direction that the optimiser's model gave, so its size is a lower limit. Stiff vibrations are the harmonic ones above 1300 cm⁻¹, of the atoms around the reacting bonds alone. Bader's charges are left out where their basins were doubtful, and on a slab with covalent bonds between like atoms, where their signs can mislead. Löwdin's are on another scale, and are too positive by the electrons that their orbitals miss, as their mean shows. A slab's gap and edges are those of the whole thin slab at its k-points, surface states and underside included, so they aren't the material's own. Those points omit Γ, so they can overstate even the slab's gap, and serve only to compare states. Where a molecule has no bound empty level, its LUMO is a state of its box. The dipole is the whole cell's, and is positive where its positive end is on top.", "in_order": [{"state": "the surface before the step", "is": "a minimum", "bonded_neighbours_Å": {"Al3": "N17 1.86, N13 1.86, N15 1.86", "Al119": "Al4 2.53, Al6 2.53, Al1 2.53"}, "loewdin_charges_e": {"Al3": 1.2, "Al119": -0.07, "mean of all atoms": 0.03}, "gap_eV": {"r²SCAN+rVV10": 1.52, "HSE06-D3(BJ)": 1.89}, "band_edges_from_the_vacuum_eV": {"r²SCAN+rVV10": {"highest_filled": -4.49, "lowest_empty": -2.97}, "HSE06-D3(BJ)": {"highest_filled": -4.64, "lowest_empty": -2.75}}, "dipole_e_Å": 0.71}, {"state": "the arriving gas", "is": "a molecule of N₂H₄", "lengths_Å": {"N122–H123": 1.01}, "stiff_vibrations_per_cm": [1305, 1338, 1673, 1688, 3439, 3453, 3548, 3554], "bonded_neighbours_Å": {"N122": "H123 1.01, H124 1.02, N121 1.43", "H123": "N122 1.01"}, "bader_charges_e": {"N122": -0.69, "H123": 0.35}, "loewdin_charges_e": {"N122": -0.51, "H123": 0.34, "mean of all atoms": 0.04}, "homo_lumo_gap_eV": {"r²SCAN+rVV10": 5.76, "HSE06-D3(BJ)": 6.3}}, {"state": "the path's start", "is": "a minimum", "energy_eV": -2.08, "lengths_Å": {"N122–Al3": 2.0, "H123–Al119": 3.49, "N122–H123": 1.02}, "stiff_vibrations_per_cm": [1324, 1470, 1551, 1633, 3209, 3251, 3350, 3398], "bonded_neighbours_Å": {"Al3": "N17 1.89, N15 1.90, N13 1.90, N122 2.00", "Al119": "Al4 2.48, Al1 2.55, Al6 2.57", "N122": "H124 1.02, H123 1.02, N121 1.47, Al3 2.00", "H123": "N122 1.02"}, "loewdin_charges_e": {"Al3": 1.1, "Al119": -0.14, "N122": -0.4, "H123": 0.35, "mean of all atoms": 0.03}, "gap_eV": {"r²SCAN+rVV10": 1.49, "HSE06-D3(BJ)": 1.91}, "dipole_e_Å": 0.72}, {"state": "the saddle", "is": "a saddle", "energy_eV": -1.37, "lengths_Å": {"N122–Al3": 1.88, "H123–Al119": 1.95, "N122–H123": 1.55}, "angles_deg": {"H123–N122–Al3": 94, "N122–H123–Al119": 141}, "imaginary_wavenumber_per_cm": 1051, "stiff_vibrations_per_cm": [1444, 1639, 3213, 3366, 3386], "bonded_neighbours_Å": {"Al3": "N122 1.88, N15 1.91, N17 1.91, N13 1.93", "Al119": "H123 1.95, Al4 2.50, Al6 2.55, Al1 2.67", "N122": "H124 1.02, N121 1.41, Al3 1.88", "H123": "Al119 1.95, Al1 2.01"}, "loewdin_charges_e": {"Al3": 1.11, "Al119": -0.04, "N122": -0.48, "H123": 0.06, "mean of all atoms": 0.03}, "gap_eV": {"r²SCAN+rVV10": 1.35, "HSE06-D3(BJ)": 1.76}, "dipole_e_Å": 0.74, "other_bonds_since_the_reactants": "Al1–H123 formed"}, {"state": "the path's end", "is": "a minimum", "energy_eV": -2.58, "lengths_Å": {"N122–Al3": 1.89, "H123–Al119": 1.75, "N122–H123": 2.7}, "stiff_vibrations_per_cm": [1488, 1610, 1624, 3356, 3425, 3444], "bonded_neighbours_Å": {"Al3": "N122 1.89, N17 1.91, N13 1.94, N15 1.94", "Al119": "H123 1.75, N121 2.13, Al6 2.48, Al4 2.77", "N122": "H124 1.02, N121 1.46, Al3 1.89", "H123": "Al1 1.68, Al119 1.75"}, "loewdin_charges_e": {"Al3": 1.11, "Al119": 0.22, "N122": -0.6, "H123": -0.17, "mean of all atoms": 0.03}, "gap_eV": {"r²SCAN+rVV10": 1.29, "HSE06-D3(BJ)": 1.7}, "dipole_e_Å": 1.06, "other_bonds_since_the_reactants": "Al1–H123 and Al119–N121 formed"}]}, "structures": {"about": "Positions in Å of the reacting groups and the atoms that hold them, with the vacuum along +z. The slab is periodic in its plane, so two bonded atoms may be printed a cell apart. The minima and saddles are r²SCAN+rVV10's.", "the path's start": "Al1 3.60 0.02 16.15; Al3 0.90 1.56 16.14; Al4 6.27 1.55 16.12; Al6 3.62 3.07 16.16; N13 1.80 0.00 15.52; N15 -0.90 1.55 15.52; N17 1.80 3.12 15.55; Al119 4.60 1.51 17.95; N121 1.41 2.44 19.05; N122 0.85 1.44 18.13; H123 1.28 0.55 18.39; H124 -0.13 1.33 18.41; H125 2.38 2.54 18.72; H126 0.98 3.32 18.74", "the saddle": "Al1 3.58 0.04 16.11; Al3 0.90 1.56 16.17; Al4 6.27 1.53 16.11; Al6 3.61 3.12 16.12; N13 1.79 -0.02 15.50; N15 -0.90 1.55 15.53; N17 1.80 3.12 15.53; Al119 4.60 1.66 17.96; N121 1.39 2.26 19.04; N122 1.32 1.33 17.98; H123 2.80 0.97 17.70; H124 0.95 0.46 18.35; H125 2.33 2.19 19.47; H126 1.34 3.20 18.64", "the path's end": "Al1 3.56 0.04 15.98; Al3 0.95 1.57 16.25; Al4 6.21 1.54 16.21; Al6 3.58 3.09 16.06; N13 1.78 -0.01 15.47; N15 -0.88 1.55 15.58; N17 1.77 3.11 15.48; Al119 4.20 1.83 18.10; N121 2.27 1.94 18.98; N122 1.28 1.35 18.09; H123 3.69 0.21 17.65; H124 1.22 0.37 18.34; H125 2.08 2.94 18.96; H126 2.02 1.64 19.93"}, "run_times": ["relaxations with the learned potential PET-MAD and D3(BJ) (120 atoms): 37 s on 8 vCPUs (AMD EPYC).", "search for the step's paths with the learned potential PET-MAD and D3(BJ) (126 atoms): 3,661 s on 16 vCPUs (AMD EPYC).", "r²SCAN+rVV10 relaxation in our DFT code, with the learned potential PET-MAD choosing the steps, 4 runs (120 to 126 atoms): 107 to 230 s each on 16 vCPUs (AMD EPYC, Intel Xeon).", "r²SCAN+rVV10 single point in our DFT code, with a search for lower electronic states, 7 runs (120 to 126 atoms): 194 to 548 s each on 16 vCPUs (AMD EPYC, Intel Xeon).", "r²SCAN+rVV10 relaxation of a molecule in our DFT code, with the learned potential PET-MAD choosing the steps (6 atoms): 15 s on 8 vCPUs (AMD EPYC).", "r²SCAN+rVV10 single point of a molecule in our DFT code, with a search for lower electronic states (6 atoms): 13 s on 8 vCPUs (AMD EPYC).", "r²SCAN+rVV10 search for saddles and their ends in our DFT code, with the learned potential PET-MAD choosing the steps (126 atoms): 1,907 s on 16 vCPUs (Intel Xeon).", "rev-vdW-DF2 single point of a molecule in our DFT code, with a search for lower electronic states (6 atoms): 37 s on 8 vCPUs (Intel Xeon).", "RPBE single point of a molecule in our DFT code, with a search for lower electronic states (6 atoms): 21 s on 8 vCPUs (Intel Xeon).", "HSE06-D3(BJ) single point of a molecule in our DFT code, with a search for lower electronic states (6 atoms): 41 s on 8 vCPUs (Intel Xeon).", "ωB97M-V single point of a molecule in our DFT code, with a search for lower electronic states (6 atoms): 73 s on 8 vCPUs (Intel Xeon).", "rev-vdW-DF2 single point in our DFT code, with a search for lower electronic states (120 atoms): 75 s on 16 vCPUs (AMD EPYC).", "RPBE single point in our DFT code, with a search for lower electronic states (120 atoms): 62 s on 16 vCPUs (AMD EPYC).", "HSE06-D3(BJ) single point in our DFT code, with a search for lower electronic states (120 atoms): 38 s on one H100.", "ωB97M-V single point in our DFT code, with a search for lower electronic states (120 atoms): 57 s on one H100.", "rev-vdW-DF2 single points on 3 structures in our DFT code, with a search for lower electronic states (126 atoms): 303 s on 16 vCPUs (Intel Xeon).", "RPBE single points on 3 structures in our DFT code, with a search for lower electronic states (126 atoms): 173 s on 16 vCPUs (AMD EPYC).", "HSE06-D3(BJ) single points on 3 structures in our DFT code, with a search for lower electronic states (126 atoms): 57 s on one H100.", "ωB97M-V single points on 3 structures in our DFT code, with a search for lower electronic states (126 atoms): 232 s on one H100.", "r²SCAN+rVV10 force constants by finite differences in our DFT code, 4 runs (120 to 126 atoms): 645 to 921 s each on 16 vCPUs (AMD EPYC).", "r²SCAN+rVV10 force constants by finite differences in our DFT code (6 atoms): 208 s on 8 vCPUs (AMD EPYC 9755)."]}